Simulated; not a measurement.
{"formula": "Ru2Rh5Pt5", "space_group": "C2/m", "property": "magnetic ground state among collinear orders", "method": {"name": "r²SCAN", "program": "dft", "known_error": "On metals with no moment on V to Ni or in an f shell in our tests, it told rightly whether a magnet has a net moment or is an antiferromagnet in 4 of 7, gave moments to 7 of 18 that have no magnetic order, and made weak magnets' moments several times too large. Its competing phases and elements may have used any of our builds. Put on one zero, their energies agreed within 0.13 meV per atom in nine of ten, but about one magnetic run in fifty ended in another state."}, "notes": ["The moments are spins alone, and a site's is that within a sphere whose radius is about 0.4 of its atom's shortest bond.", "A label such as Rh3 counts that element's sites, in the structure's order.", "The values with spin–orbit coupling rest on a further run, with no atom moved and the spins started along c. All the others leave it out.", "The magnetic orders were compared without spin–orbit coupling, which is strong on Ru, and can change which is lowest.", "r²SCAN can give a metal moments that are too large, or that the real one lacks, and can choose the wrong order."], "caution": "Some of these results are doubtful; see the notes after them.", "structure": {"cell": {"a": 11.58, "b": 3.855, "c": 8.634, "beta": 116.5}, "sites": [["Ru", "4i", 0.0848, 0, 0.7476], ["Rh", "2a", 0, 0, 0], ["Rh", "4i", 0.1665, 0, 0.4988], ["Rh", "4i", 0.2557, 0, 0.2538], ["Pt", "2d", 0, 0.5, 0.5], ["Pt", "4i", 0.333, 0, 0.9984], ["Pt", "4i", 0.4175, 0, 0.7483]], "relaxed_in": "r²SCAN", "starting_structure": "a calculated one from the Alexandria database"}, "values": {"magnetic_order": "antiferromagnetic", "kind_of_order_is_decided_in_this_method": true, "net_moment_μB_per_formula_unit": 0.0, "site_moments_μB": {"Ru": [1.05, -1.05], "Rh3": [0.32, -0.32], "Pt3": [0.09, -0.09]}, "with_spin_orbit": {"sizes_of_spin_moments_μB": {"Ru": 0.74, "Rh": {"from": 0.0, "to": 0.23}}}, "without_it_on_the_same_k_points": {"sizes_of_spin_moments_μB": {"Ru": 1.01, "Rh": {"from": 0.0, "to": 0.31}}}, "list_of_orders": [{"order": "the ground state's order (spins opposed in all of the Ru–Ru pairs at 3.82 Å and none at 3.85 Å)", "energy_meV_per_magnetic_atom": -14.0}, {"order": "no moments", "energy_meV_per_magnetic_atom": 0}]}, "ground_state": {"method": "r²SCAN", "program": "dft", "energy_above_hull_meV_per_atom": 30}, "notes_on_the_results": {"notes": ["By their coarse meshes of k-points, the list's energies can be several meV off.", "Spins are opposed in all of the Ru–Ru pairs at 3.83 Å and in none at 3.86 Å. The spins form alternating (001) layers, 3.9 Å apart.", "This is the lowest state found from 14 collinear starts. The list's distances and energies, per Ru, are from rougher runs with fewer k-points, on the structure relaxed from parallel spins. With the two compared states relaxed and with the full k-points, this state lies 16.6 meV per Ru below the state without moments."]}}